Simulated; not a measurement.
{"formula": "Sc4RuCu2Al", "space_group": "R-3m", "property": "Bader charges", "method": {"name": "r²SCAN, with Bader's analysis of the density", "program": "our DFT code", "known_error": "In our tests on over 100 crystals, our DFT code's and VASP's mean charges of an element differed by 0.01 e in the median, and by about 0.3 e at most, in perchlorates, where our DFT code's match a calculation with all the electrons."}, "notes": ["A Bader charge is not an oxidation state: in a salt it's usually smaller, and in an alloy it also counts how the atoms share the space.", "Our own script averages the atoms' charges, and gives any maximum of the density on a bond between two like atoms of a non-metal or metalloid to those atoms.", "Electrons between the atoms, as in an electride, count as an atom's unless the density has a maximum there."], "structure": {"cell": {"a": 4.618, "c": 22.687}, "sites": [["Sc", "6c", 0, 0, 0.1181], ["Sc", "6c", 0, 0, 0.3697], ["Ru", "3a", 0, 0, 0], ["Cu", "6c", 0, 0, 0.2438], ["Al", "3b", 0, 0, 0.5]], "relaxed_in": "r²SCAN", "starting_structure": "a calculated one from the Alexandria database"}, "values": {"mean_charges_e": {"Sc": 1.45, "Ru": -2.2, "Cu": -1.22, "Al": -1.17}, "mean_basin_volumes_Å3": {"Sc": 11.4, "Ru": 27.8, "Cu": 20.9, "Al": 24.5}}, "ground_state": {"method": "r²SCAN", "program": "our DFT code", "energy_above_hull_meV_per_atom": 17, "magnetic_order": "none"}, "run_times": {"this_property": ["Our DFT code, r²SCAN single point with Bader charges (8 atoms, 784 k-points): 22 s on 4 vCPUs (AMD EPYC)."]}}